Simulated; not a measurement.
{"formula": "CaLu2O4", "space_group": "Cmcm", "property": "dielectric response", "method": {"name": "r²SCAN perturbation theory, at 0 K", "program": "dft", "known_error": "In our tests against measurements, in r²SCAN, electronic permittivities of main-group and closed-shell compounds were typically 4% too high (65 crystals), and static ones from 20 to 40 were 16% off (20, mostly measured at room temperature)."}, "notes": ["The indices and the reflectance, at normal incidence, hold well below the gap and above the vibrations, and the polarisability is by Clausius and Mossotti's relation. A single permittivity is a mean over directions, and the single index and the reflectance follow from the mean electronic permittivity. The principal indices are listed lowest first, and the birefringence is their spread.", "Tensors have x along a and y in the plane of a and b, and a Born tensor is that of the atom at its site's listed position, with a row for each direction of the field. An element's sites are numbered in the structure's order.", "The listed frequencies are harmonic, at Γ and transverse, with each degenerate set given once. Stability away from Γ wasn't calculated.", "The remaining notes are on the crystal's structure and ground state.", "The gap in r²SCAN is typically 20 to 30% too narrow, by our tests."], "values": {"static_permittivity": 20.4, "electronic_permittivity": 3.96, "ionic_permittivity": 16.5, "refractive_index": 1.99, "principal_refractive_indices": [1.932, 2.001, 2.032], "birefringence": 0.1, "reflectance_below_the_gap": 0.109, "electronic_polarisability_Å3_per_formula_unit": 11.0, "static_permittivity_tensor": [[18.7, 0, 0], [0, 16.5, 0], [0, 0, 26.0]], "electronic_permittivity_tensor": [[4.13, 0, 0], [0, 4.01, 0], [0, 0, 3.73]], "born_charges_e": [{"site": "Ca", "mean": 2.48, "tensor": [[2.5, 0, 0], [0, 2.6, 0], [0, 0, 2.35]]}, {"site": "Lu", "mean": 3.68, "tensor": [[3.92, 0, 0], [0, 3.7, 0.32], [0, 0.37, 3.43]]}, {"site": "O1", "mean": -2.53, "tensor": [[-3.05, 0, 0], [0, -2.69, 0.6], [0, 0.5, -1.84]]}, {"site": "O2", "mean": -2.46, "tensor": [[-1.91, 0, 0], [0, -2.36, 0], [0, 0, -3.11]]}, {"site": "O3", "mean": -2.43, "tensor": [[-2.7, 0, 0], [0, -2.48, 0.04], [0, -0.01, -2.12]]}], "infrared_active_frequencies_cm-1": [53, 120, 124, 142, 216, 250, 274, 275, 306, 321, 333, 352, 401, 426, 477, 507, 565, 583], "permittivity_that_each_adds": [2.67, 0.12, 0.08, 2.59, 0.63, 0.22, 2.19, 4.71, 1.67, 0.02, 1.26, 0.07, 0.0, 0.01, 0.2, 0.0, 0.0, 0.04], "other_optical_frequencies_cm-1": [36, 87, 88, 124, 125, 142, 166, 193, 201, 277, 285, 312, 377, 378, 383, 384, 397, 418, 436, 507, 625], "highest_polar_longitudinal_frequency_cm-1": 628}, "structure": {"cell": {"a": 3.231, "b": 10.742, "c": 10.746}, "sites": [["Ca", "4c", 0, 0.1129, 0.25], ["Lu", "8f", 0, 0.3675, 0.074], ["O", "4a", 0, 0, 0], ["O", "4c", 0, 0.4622, 0.25], ["O", "8f", 0, 0.267, 0.6127]], "relaxed_in": "r²SCAN", "starting_structure": "a guess, made by putting other elements into a known structure and scaling its cell"}, "ground_state": {"method": "r²SCAN", "program": "dft", "energy_above_hull_meV_per_atom": 44, "magnetic_order": "none"}, "notes_on_the_results": {"notes": ["Of the 16.5 that the ions add to the mean permittivity, 4.71 comes from the vibration at 275 cm⁻¹ (kinetic energy 80% O and 13% Ca), 2.67 from that at 53 cm⁻¹ (70% Lu and 20% O) and 2.59 from that at 142 cm⁻¹ (57% Ca, 22% O and 21% Lu). The polar vibrations' mean frequency, weighted by what each adds and taken over inverse squares, is 115 cm⁻¹.", "The lowest optical vibration's kinetic energy is 91% Lu, and the highest one's 94% O.", "The structure's symmetry forbids piezoelectricity.", "The remaining notes are on the crystal's structure and ground state.", "Another structure of this formula, a measured one (COD 2002246) in space group Pnma, lies 12 meV per atom below the crystal."]}, "run_times": {"this_property": ["r²SCAN DFPT Γ-point phonons, permittivity and Born charges with their ground state (14 atoms, 80 k-points, further k-points of its own for the field's response): 24 s on 16 vCPUs (AMD EPYC)."]}}